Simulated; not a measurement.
{"formula": "In2Ge2O7", "space_group": "Fd-3m", "property": "Seebeck coefficient against doping and temperature", "of": {"carriers": "electrons"}, "method": {"name": "Boltzmann equation at a constant relaxation time, on HSE06's bands with spin–orbit coupling, as our own script fitted them to its levels and r²SCAN's", "program": "The DFT code and BoltzTraP2 26.3.1"}, "notes": ["BoltzTraP2 interpolated the bands from 62 k-points that symmetry leaves distinct, and misses further points near the edges by about 2 meV.", "Each mass is that of one parabolic band with as many electrons and the same conductivity or Seebeck coefficient.", "While one sign of carrier conducts, the coefficient depends on how the relaxation time changes with energy, and not on its length. The second set of values has scattering in proportion to the density of states, which in doped crystals missed measurements by more, nearly always falling short, and sometimes had the wrong sign.", "The highest power factor is sought among the dopings of 10¹⁷ to 10²¹ per cm³ that give the coefficient the carriers' own sign, and leave the Fermi level within 0.5 eV of the gap.", "Doping only moves the Fermi level in the static crystal's bands, which is crude at 10²¹ per cm³. Phonon drag and polarons are left out, and whether the crystal can be so doped or so heated isn't calculated.", "The remaining notes are on the crystal's structure and ground state.", "The gap of an oxide of Zn, Cd, In or tetravalent Sn in r²SCAN is often half the real one."], "caution": "Some of these results are doubtful; see the notes after them.", "values": {"net_doping_per_cm3": [1e+18, 1e+19, 1e+20, 1e+21], "seebeck_coefficient_microvolt_per_K": {"300 K": [-311, -133, -35, null], "600 K": [-400, -210, -68, null], "900 K": [-454, -260, -99, null]}, "seebeck_coefficient_with_scattering_by_density_of_states_microvolt_per_K": {"300 K": [-262, -97, -18, null], "600 K": [-350, -165, -39, null], "900 K": [-402, -210, -60, null]}, "conductivity_over_relaxation_time_1e18_per_ohm_m_s": {"300 K": [0.12, 1.1, 10, null], "600 K": [0.11, 1.1, 10, null], "900 K": [0.11, 1.1, 9.8, null]}, "fermi_level_above_the_conduction_band_bottom_eV": {"300 K": [-0.02, 0.06, 0.3, null], "600 K": [-0.11, 0.03, 0.3, null], "900 K": [-0.21, -0.02, 0.28, null]}, "conductivity_mass_in_electron_masses": {"300 K": [0.24, 0.25, 0.28, null], "600 K": [0.25, 0.26, 0.28, null], "900 K": [0.26, 0.26, 0.29, null]}, "seebeck_mass_in_electron_masses": {"300 K": [0.24, 0.24, 0.25, null], "600 K": [0.24, 0.24, 0.25, null], "900 K": [0.24, 0.25, 0.25, null]}, "highest_power_factor_over_relaxation_time_1e10_W_per_m_K2_s": {"300 K": 2.0, "600 K": 5.6, "900 K": 10}, "doping_at_that_power_factor_per_cm3": {"300 K": 1e+19, "600 K": 3e+19, "900 K": 5e+19}, "seebeck_coefficient_at_that_power_factor_microvolt_per_K": {"300 K": -131, "600 K": -135, "900 K": -135}, "gap_of_these_bands_eV": 3.09}, "structure": {"origin_choice": 2, "cell": {"a": 9.738}, "sites": [["In", "16c", 0, 0, 0], ["Ge", "16d", 0.5, 0.5, 0.5], ["O", "8a", 0.125, 0.125, 0.125], ["O", "48f", 0.4214, 0.125, 0.125]], "relaxed_in": "r²SCAN", "starting_structure": "a calculated one from the Materials Project"}, "ground_state": {"method": "r²SCAN", "program": "dft", "energy_above_hull_meV_per_atom": 0, "magnetic_order": "none"}, "notes_on_the_results": {"notes": ["The bands are r²SCAN's, corrected by a fit to HSE06's own levels at 33 k-points. Near the edges the fit misses a point that is left out of it by about 2 meV, on average.", "The bands have a gap of 3.09 eV, against a gap of 2.07 eV in r²SCAN with spin–orbit coupling.", "Within 0.3 eV of their bottom, the conduction bands have minima at Γ (one valley).", "A null Seebeck coefficient at one doping is where the Fermi level would lie over 0.5 eV beyond the gap, which wasn't calculated."], "on_the_method": {"known_error": "In our only tests with gaps over 1 eV in r²SCAN, on three oxides and TiCoSb, whose gaps reach 2.2 eV, it fell short of all 14 measured coefficients, typically by a third."}}, "run_times": {"this_property": ["r²SCAN+SOC single point with band energies, 5 runs (22 atoms, 4×4×4 k-mesh): from 9 s (bands at 3 k-points) to 32 s (bands at 66 k-points) on 16 vCPUs (AMD EPYC), summing to 83 s.", "Gaussian-process model of a hybrid's correction to the bands, 3 runs: 1 to 2 s each on 4 vCPUs (AMD EPYC), summing to 4 s.", "HSE06+SOC single point with band energies, 3 runs (22 atoms, 16 k-points, light settings): from 2.0 min (bands at 9 k-points) to 2.6 min (bands at 12 k-points) on 16 vCPUs (AMD EPYC), summing to 6.9 min.", "BoltzTraP2, band interpolation and Boltzmann transport (22 atoms, 12 bands, 62 irreducible k-points): 5 s on 4 vCPUs (AMD EPYC).", "BoltzTraP2, band interpolation and search for valleys (22 atoms, 12 bands, 62 irreducible k-points): 2 s on 4 vCPUs (AMD EPYC).", "Together these used 2.2 vCPU-hours."]}}